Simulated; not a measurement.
{"formula": "Cu3VS4", "space_group": "P-43m", "property": "relaxed structure and ground state", "method": {"name": "vdW-DF2", "program": "VASP 6.6.1", "in_general": "The crystal is relaxed with density functional theory in VASP, a plane-wave PAW code, using vdW-DF2, a nonlocal van der Waals functional, with spin. DFT starts from a learned potential's guess (PET-MAD or PET-OMat) where that lies near the starting structure, and from the starting structure too where the guess goes far. A few collinear magnetic orders are tried wherever a moment survives, and the relaxation keeps the starting symmetry unless such an order lowers it. All this is at 0 K, for perfectly ordered crystals, without zero-point energy, spin–orbit coupling or a Hubbard U. VASP gives the energies, forces and stresses, and our own optimiser moves the atoms and the cell, with the stress corrected for the finite cutoff."}, "values": {"volume_Å3_per_atom": 21.75, "density_g_per_cm3": 3.53, "formation_energy_eV_per_atom": -0.664, "band_gap_eV": 0.92, "least_direct_gap_eV": 1.19, "magnetic_order": "none"}, "structure": {"cell": {"a": 5.583}, "sites": [["Cu", "3c", 0, 0.5, 0.5], ["V", "1b", 0.5, 0.5, 0.5], ["S", "4e", 0.2662, 0.2662, 0.2662]], "relaxed_in": "vdW-DF2", "starting_structure": "a measured one from the Crystallography Open Database", "before_relaxation": {"space_group": "P-43m", "cell": {"a": 5.391}, "sites": [["Cu", "3c", 0, 0.5, 0.5], ["V", "1b", 0.5, 0.5, 0.5], ["S", "4e", 0.2628, 0.2628, 0.2628]]}}, "measured": ["Measured at an unlisted temperature: a = 5.391 Å (Trojer, American Mineralogist 51, 890, 1966; COD 9000142). The relaxed volume is 11.1% larger. In the measured cell, the relaxed fractional coordinates put every atom within 0.04 Å of its measured place."], "notes_on_the_results": {"notes": ["Relaxed Cu₃VS₄: space group P-43m, 8 atoms in the primitive cell, 21.75 Å³ per atom, 3.53 g/cm³", "Neighbours: Cu has 4 S at 2.37 Å and 2 V at 2.79 Å [CuS₄ tetrahedron, angles 102 to 113°]. V has 4 S at 2.26 Å and 6 Cu at 2.79 Å [VS₄ tetrahedron]. S has 1 V at 2.26 Å and 3 Cu at 2.37 Å. The shortest Cu–Cu distance is 3.95 Å.", "Formation energy: −0.664 eV per atom, from fcc Cu (space group Fm-3m), bcc V (space group Im-3m) and orthorhombic S₈ (space group Fddd).", "Magnetism: no moments. No lower state came from starting with parallel spins.", "Band gap (vdW-DF2): 0.92 eV, indirect, from R to X. The least direct gap is 1.19 eV, at a point near k = (0.5, 0.5, 0.12). Here k is in the reciprocal axes of the conventional cell."]}, "run_times": {"this_calculation": ["VASP, vdW-DF2 single point, 5 runs (8 atoms): from 24 s (32 k-points, spin-polarised, light settings) to 42 s (128 k-points) on 16 vCPUs, summing to 2.7 min.", "The learned potential PET-OMat, finite-difference Hessian to precondition DFT's relaxation (8 atoms): 8 s on 4 vCPUs (AMD EPYC).", "VASP, vdW-DF2 relaxation (8 atoms, 54 k-points, 3 steps): 54 s on 16 vCPUs (AMD EPYC).", "VASP, vdW-DF2 single point with band energies (8 atoms, 108 k-points, bands at 67 k-points): 77 s on 16 vCPUs (Intel Xeon).", "Together these used 78 vCPU-minutes."]}}